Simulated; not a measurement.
{"material": "amorphous SiO₂/largely crystalline HfO₂ with an oxide layer of 75% Pb and 25% Ce", "family": "dipole layers between amorphous silica and largely crystalline hafnia", "design": {"dopant": "Pb", "codopant": "Ce", "share": 25}, "added_cations_1e14_per_cm2": {"Ce": 1.81, "Pb": 5.44}, "method": "Learned potentials made this structure. NEP89 quenched the two films, and PET-MAD relaxed them, and then, with every mass set to 25 u, melted the middle of the stack at 5000 K, held it at 3200 K for 4.5 ps, cooled it to 1400 K in 9 ps and then to 100 K, and relaxed it. r²SCAN at 500 eV (PAW, Γ point, dipole correction) then relaxed it for up to 12 steps, towards 0.12 eV/Å. Atoms tagged 0 stayed where the potentials put them, and those tagged 2 moved as one body. The undoped stacks' and crystalline oxides' values were calculated beforehand in the DFT code, with the same PAW files. A threshold shift is the vacuum step of a blank, which is the same stack with a layer of HfO₂, less this stack's.", "check_against_measurements": "This method missed its check: for six elements, differences between mean shifts were 0.32 V off, where 0.25 was allowed and predicting no change gives 0.44. That supports a large change's direction, and not its size. The other quantities are unchecked. No measured shift was compared for Ce. No measured shift was compared for Pb.", "limits": "There is no silicon channel, gate metal or fixed charge, and the layer was put at the interface by hand. The potentials have no explicit long-range electrostatics. PET-MAD's energies favour large dipoles more than r²SCAN's do, so it probably exaggerates differences between layers. The slab's free faces can set its gap. The melt's height is fixed by an assumed volume for each oxide, which the added thickness mostly repeats.", "note": "This is one small glass. Its step scatters from glass to glass by 0.6 to 1.2 V, depending on the layer, so only the mean of many is a prediction. A state's shares are as the DFT code divides it among the atoms, and another division would give other shares.", "zero_of_the_shifts": "The blank only adds HfO₂ to HfO₂, which should shift nothing, yet its vacuum step lies 0.26 ± 0.05 V from that of the stack with no layer, for an unknown cause. So the zero of these shifts is unsure by about that much, and those from the blank were mostly more negative than the measured ones.", "threshold_shift_of_all_cells_V": {"mean": -0.707, "standard_error": 0.065, "cells": 122, "mean_from_the_stack_with_no_layer": -0.448}, "r2SCAN": {"vacuum_step_hafnia_less_silica_eV": 0.446, "slab_gap_eV": 1.622, "highest_filled_state_shares": {"O": 0.95, "Si": 0.0, "Hf": 0.04, "Pb": 0.0, "Ce": 0.0}, "lowest_empty_state_shares": {"O": 0.04, "Si": 0.0, "Hf": 0.0, "Pb": 0.0, "Ce": 0.96}, "threshold_shift_V": -2.016, "largest_force_left_eV_per_angstrom": 0.459, "dopants": {"Ce": {"effective_coordination_number": 6.43, "oxygen_bond_angstrom": 2.31, "share_of_its_oxygens_on_Si": 0.08, "share_of_its_oxygens_on_Hf": 0.85}, "Pb": {"effective_coordination_number": 3.46, "oxygen_bond_angstrom": 2.336, "share_of_its_oxygens_on_Si": 0.47, "share_of_its_oxygens_on_Hf": 0.47}}, "Si_O_Si_bridges": 45, "oxygens_on_one_Si": 6, "O_O_bonds": 0}, "structure_from_the_learned_potentials": {"cell_angstrom": [10.5, 10.5, 30.0], "elements": "O Si Si O O Si Si O O Si O O O O O O Si Si O O O O O Si O O O O O Si O O Si Si Si O O O O O Si O Si O O Si O Si O O O O O O Si Si Si O Si O Si O O O O O Si Si Si O O O O O O O Hf O O Hf Hf O Hf O Hf O O Hf O O O Hf O O Hf O Hf O O Hf O O O O Hf O O O Hf Hf O O O Hf O Hf O Hf O O O Hf O Hf O Hf O O O Hf O O Hf O O Hf O Hf O O O Hf O O Pb Ce O Pb O O O Ce Pb O O Pb O O O O Pb Pb", "tags": "011101101001001000001100111100000101100011010011010001100011010011011000122121121211212112122221111211222212211222212111211221121211122122112122111111111111111111", "positions_angstrom": [[3.617, 1.126, 7.587], [2.532, 3.316, 13.68], [8.902, 1.103, 12.201], [7.199, 0.606, 9.831], [2.63, 7.328, 5.76], [7.352, 6.237, 12.039], [3.249, 1.034, 11.541], [6.095, 4.151, 5.997], [9.759, 7.96, 11.06], [1.507, 3.139, 6.383], [9.418, 0.23, 6.214], [1.979, 8.303, 10.189], [2.141, 4.634, 6.144], [0.182, 6.115, 6.206], [6.101, 2.901, 10.367], [10.441, 2.784, 6.05], [6.279, 2.517, 6.187], [1.749, 6.162, 6.536], [7.219, 9.412, 7.066], [8.988, 1.961, 8.137], [2.634, 10.081, 11.993], [9.719, 1.79, 13.362], [2.459, 2.173, 5.486], [8.832, 9.543, 7.166], [6.936, 5.197, 13.181], [4.404, 8.373, 11.253], [1.285, 3.412, 14.694], [2.315, 7.335, 12.554], [9.32, 8.074, 6.77], [2.61, 7.685, 8.856], [4.846, 8.746, 6.527], [6.202, 2.205, 7.786], [6.778, 5.261, 6.988], [9.197, 8.514, 12.507], [9.443, 6.507, 7.142], [9.516, 1.337, 10.681], [7.335, 1.687, 12.235], [1.699, 2.822, 7.978], [9.465, 6.393, 8.773], [7.808, 2.2, 5.736], [1.419, 5.887, 12.426], [6.066, 6.44, 10.993], [3.26, 8.761, 6.303], [0.676, 5.797, 10.967], [5.09, 1.649, 5.471], [9.194, 1.832, 6.512], [2.834, 1.557, 10.06], [2.817, 8.54, 11.549], [9.324, 9.931, 8.665], [8.557, 5.661, 11.11], [3.969, 6.852, 9.169], [2.619, 8.9, 7.781], [6.53, 4.688, 8.487], [3.97, 3.327, 14.435], [6.362, 1.399, 10.977], [3.077, 2.262, 8.614], [6.088, 8.315, 7.433], [6.265, 6.781, 6.943], [9.777, 6.467, 10.391], [2.644, 2.053, 12.633], [3.602, 1.123, 5.956], [4.901, 0.899, 11.494], [8.343, 5.433, 6.643], [1.749, 6.509, 8.144], [10.115, 8.492, 13.803], [7.811, 7.629, 12.756], [5.746, 3.326, 8.864], [8.776, 0.84, 9.324], [5.157, 7.47, 10.133], [5.972, 8.356, 9.066], [3.092, 10.142, 5.453], [4.138, 3.494, 8.714], [1.277, 4.237, 18.865], [0.25, 7.888, 22.523], [0.298, 9.639, 24.478], [1.342, 9.656, 20.9], [1.664, 9.637, 23.003], [1.402, 6.059, 20.789], [6.62, 9.589, 20.938], [6.913, 2.631, 23.022], [0.13, 7.942, 20.397], [5.502, 0.886, 22.533], [5.646, 6.803, 17.14], [1.384, 2.603, 20.899], [9.505, 4.382, 24.114], [9.969, 2.84, 16.711], [8.357, 9.635, 24.543], [10.421, 4.371, 20.422], [6.407, 4.738, 18.711], [8.024, 4.38, 22.735], [3.845, 4.33, 18.803], [6.913, 6.132, 23.021], [3.1, 9.636, 24.538], [8.359, 6.135, 24.543], [1.664, 2.636, 23.001], [6.578, 7.94, 18.905], [5.192, 7.857, 20.418], [5.786, 8.214, 15.839], [9.408, 6.172, 20.668], [6.916, 9.633, 23.017], [1.502, 7.841, 18.912], [4.1, 2.666, 20.79], [5.543, 2.631, 24.494], [5.497, 4.38, 22.535], [1.663, 6.138, 23.003], [2.779, 7.888, 22.719], [7.67, 6.484, 17.018], [8.028, 7.883, 22.73], [9.503, 7.884, 24.113], [5.253, 4.424, 20.41], [6.661, 6.149, 20.856], [5.499, 7.876, 22.535], [8.358, 2.63, 24.547], [9.505, 0.884, 24.112], [5.544, 6.129, 24.494], [5.329, 0.972, 20.334], [0.248, 4.386, 22.522], [2.718, 2.602, 19.289], [4.212, 9.625, 20.154], [6.823, 2.665, 16.75], [0.3, 2.637, 24.479], [1.182, 3.995, 16.754], [9.345, 9.676, 20.782], [4.246, 4.385, 24.116], [5.542, 9.633, 24.484], [2.549, 6.102, 19.033], [2.611, 2.754, 17.063], [2.781, 0.885, 22.717], [9.416, 2.547, 20.365], [4.246, 7.884, 24.116], [9.107, 4.559, 18.779], [6.781, 0.706, 18.926], [0.11, 0.806, 20.408], [2.777, 4.389, 22.719], [0.299, 6.135, 24.48], [7.949, 9.584, 19.382], [0.252, 0.891, 22.521], [4.248, 0.884, 24.114], [1.759, 5.868, 16.858], [9.305, 0.519, 18.556], [8.03, 0.883, 22.727], [7.99, 6.216, 19.171], [3.101, 2.636, 24.53], [3.1, 6.138, 24.535], [7.944, 8.257, 15.696], [4.877, 3.346, 16.797], [4.119, 7.348, 18.403], [5.159, 4.112, 12.573], [4.261, 1.428, 18.61], [9.158, 7.968, 18.872], [2.474, 4.64, 12.624], [7.972, 2.653, 18.624], [3.028, 9.602, 18.294], [4.882, 5.286, 16.173], [0.478, 5.9, 13.723], [9.285, 3.609, 14.481], [8.663, 10.016, 12.305], [4.052, 6.157, 20.599], [1.402, 1.018, 18.804], [6.62, 2.718, 20.703], [1.291, 7.526, 15.046], [0.224, 0.721, 16.853]]}, "structure_after_r2SCAN": {"cell_angstrom": [10.5, 10.5, 30.0], "elements": "O Si Si O O Si Si O O Si O O O O O O Si Si O O O O O Si O O O O O Si O O Si Si Si O O O O O Si O Si O O Si O Si O O O O O O Si Si Si O Si O Si O O O O O Si Si Si O O O O O O O Hf O O Hf Hf O Hf O Hf O O Hf O O O Hf O O Hf O Hf O O Hf O O O O Hf O O O Hf Hf O O O Hf O Hf O Hf O O O Hf O Hf O Hf O O O Hf O O Hf O O Hf O Hf O O O Hf O O Pb Ce O Pb O O O Ce Pb O O Pb O O O O Pb Pb", "tags": "011101101001001000001100111100000101100011010011010001100011010011011000122121121211212112122221111211222212211222212111211221121211122122112122111111111111111111", "positions_angstrom": [[3.617, 1.126, 7.587], [2.561, 3.311, 13.485], [8.842, 1.074, 12.248], [7.214, 0.597, 9.785], [2.63, 7.328, 5.76], [7.271, 6.137, 11.878], [3.278, 0.968, 11.468], [6.095, 4.151, 5.997], [9.701, 7.929, 11.065], [1.507, 3.139, 6.383], [9.418, 0.23, 6.214], [2.001, 8.3, 10.188], [2.141, 4.634, 6.144], [0.182, 6.115, 6.206], [6.116, 2.872, 10.347], [10.441, 2.784, 6.05], [6.279, 2.517, 6.187], [1.749, 6.162, 6.536], [7.219, 9.412, 7.066], [8.988, 1.961, 8.137], [2.665, 10.044, 11.967], [9.503, 1.651, 13.564], [2.459, 2.173, 5.486], [8.832, 9.543, 7.166], [6.808, 5.076, 12.97], [4.433, 8.287, 11.279], [1.297, 3.316, 14.417], [2.296, 7.349, 12.552], [9.32, 8.074, 6.77], [2.61, 7.685, 8.856], [4.846, 8.746, 6.527], [6.202, 2.205, 7.786], [6.778, 5.261, 6.988], [8.92, 8.446, 12.42], [9.443, 6.507, 7.142], [9.494, 1.361, 10.726], [7.283, 1.661, 12.219], [1.699, 2.822, 7.978], [9.465, 6.393, 8.773], [7.808, 2.2, 5.736], [1.392, 5.913, 12.483], [6.03, 6.278, 10.776], [3.26, 8.761, 6.303], [0.641, 5.826, 11.022], [5.09, 1.649, 5.471], [9.194, 1.832, 6.512], [2.817, 1.498, 10.007], [2.847, 8.503, 11.551], [9.324, 9.931, 8.665], [8.551, 5.585, 11.053], [3.969, 6.852, 9.169], [2.619, 8.9, 7.781], [6.53, 4.688, 8.487], [4.054, 3.458, 14.12], [6.368, 1.358, 10.939], [3.077, 2.262, 8.614], [6.088, 8.315, 7.433], [6.265, 6.781, 6.943], [9.76, 6.443, 10.396], [2.707, 2.018, 12.515], [3.602, 1.123, 5.956], [4.91, 0.812, 11.374], [8.343, 5.433, 6.643], [1.749, 6.509, 8.144], [9.592, 8.287, 13.872], [7.503, 7.63, 12.427], [5.746, 3.326, 8.864], [8.799, 0.844, 9.348], [5.159, 7.446, 10.105], [5.972, 8.356, 9.066], [3.092, 10.142, 5.453], [4.138, 3.494, 8.714], [1.426, 4.735, 18.285], [0.387, 8.376, 21.902], [0.436, 10.127, 23.857], [1.497, 10.133, 20.258], [1.802, 10.125, 22.382], [1.546, 6.567, 20.173], [6.75, 10.074, 20.31], [7.05, 3.119, 22.4], [0.287, 8.426, 19.784], [5.639, 1.374, 21.912], [5.826, 7.31, 16.456], [1.518, 3.09, 20.282], [9.642, 4.87, 23.492], [10.014, 3.259, 16.388], [8.494, 10.123, 23.922], [10.565, 4.872, 19.824], [6.6, 5.073, 18.115], [8.162, 4.868, 22.114], [4.007, 4.844, 18.226], [7.05, 6.62, 22.4], [3.237, 10.124, 23.916], [8.496, 6.623, 23.922], [1.801, 3.124, 22.379], [6.734, 8.431, 18.268], [5.35, 8.356, 19.79], [6.023, 8.753, 15.23], [9.545, 6.674, 20.069], [7.054, 10.121, 22.396], [1.659, 8.325, 18.256], [4.24, 3.134, 20.184], [5.68, 3.119, 23.873], [5.635, 4.868, 21.914], [1.8, 6.626, 22.382], [2.916, 8.376, 22.098], [7.845, 6.979, 16.437], [8.165, 8.371, 22.109], [9.64, 8.372, 23.492], [5.409, 4.9, 19.808], [6.793, 6.635, 20.206], [5.636, 8.364, 21.913], [8.495, 3.118, 23.926], [9.643, 1.372, 23.491], [5.681, 6.617, 23.873], [5.487, 1.465, 19.718], [0.385, 4.874, 21.9], [2.844, 3.112, 18.688], [4.363, 10.141, 19.481], [7.086, 3.152, 15.967], [0.438, 3.125, 23.858], [1.189, 4.458, 16.173], [9.492, 10.14, 20.203], [4.384, 4.873, 23.494], [5.68, 10.121, 23.863], [2.733, 6.58, 18.462], [2.715, 3.344, 16.544], [2.919, 1.373, 22.096], [9.567, 3.042, 19.768], [4.384, 8.372, 23.494], [9.282, 5.066, 18.174], [6.953, 1.195, 18.318], [0.277, 1.277, 19.795], [2.915, 4.877, 22.098], [0.436, 6.623, 23.858], [8.12, 10.07, 18.795], [0.39, 1.379, 21.9], [4.385, 1.372, 23.493], [1.963, 6.3, 16.345], [9.497, 0.982, 18.014], [8.167, 1.371, 22.106], [8.147, 6.687, 18.563], [3.238, 3.124, 23.909], [3.238, 6.626, 23.913], [8.182, 9.074, 15.599], [5.014, 3.792, 16.298], [4.288, 7.818, 17.752], [4.927, 4.304, 12.166], [4.51, 2.064, 17.939], [9.325, 8.445, 18.256], [2.41, 4.635, 12.457], [8.151, 3.119, 18.084], [3.154, 10.069, 17.652], [5.082, 5.721, 15.548], [0.617, 5.958, 13.88], [8.685, 3.689, 14.418], [8.562, 9.985, 12.19], [4.206, 6.665, 20.0], [1.614, 1.482, 18.202], [6.776, 3.185, 20.108], [1.259, 7.874, 14.986], [0.362, 1.189, 16.22]]}, "run_times": ["melt and quench of 2 cells with the learned potential PET-MAD, 64 runs (162 atoms): 2,190 to 7,304 s each on 4 vCPUs (AMD EPYC, Intel Xeon).", "r²SCAN relaxation, 128 runs (162 atoms): 320 to 14,587 s each on 16 vCPUs (AMD EPYC, Intel Xeon).", "HSE06 single point, 3 runs (162 atoms): 591 to 923 s each on 16 vCPUs (AMD EPYC)."]}